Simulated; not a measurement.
{"formula": "Mg2Au4Al3", "space_group": "Cmce", "property": "optical response and colour of a metal", "method": {"name": "r²SCAN", "program": "dft", "known_error": "In our tests on 21 metals, its reflectance near 633 nm missed the measured one by 4 percentage points in the median, but by 19 to 28 in copper, TiN and AuAl₂, and in an earlier test by 38 in VN."}, "notes": ["The spectrum is that of independent particles, without local fields or spin–orbit coupling. The free electrons' damping isn't calculated, but taken as 0.1 eV. The transitions between bands are smeared by 0.1 eV, and their lifetimes, which would smooth peaks and dips, are left out.", "A reflectance is a flat surface's at normal incidence, and the colour is that of its mirror reflection in daylight. They and ε are means over polarisations. The film is free-standing and has that mean ε, and the sunlight is AM1.5G. The sphere is far smaller than the wavelength, and a value for a range is a mean over photon energy. The dip is the lowest clear local minimum from 390 to 750 nm, and its place is only rough.", "r²SCAN puts the filled d bands of Au too high, so any transitions from them begin too low, in a true metal by some tenths of an eV.", "The lowest plasmon is taken as the first energy at which ε₁ rises through zero with an ε₂ under 2, or under 5 if that zero is sharp. The strongest peak of energy loss can lie far higher. Over 8 eV ε₁ often grazes zero, so the plasmon can be many eV wide, and another zero could have counted. Its energy hasn't been tested against measurement."], "values": {"unscreened_plasma_energy_of_free_electrons_eV": 5.39, "least_unscreened_plasma_energy_over_polarisations_eV": 4.75, "polarisation_of_plasmon_and_onset": "along b", "lowest_plasmon_eV": 12.61, "interband_onset_eV": null, "reflectance_percent": {"450 nm": 59, "550 nm": 61, "633 nm": 70, "650 nm": 71}, "permittivity_at_633_nm": {"ε1": -12, "ε2": 14}, "dip_in_reflectance": {"wavelength_nm": 460, "reflectance_percent": 58}, "interband_ε2": {"0.5 eV": 122, "0.75 eV": 73, "1 eV": 43, "1.25 eV": 29, "1.5 eV": 20, "2 eV": 14, "3 eV": 13, "5 eV": 3.8}, "plasmonic_quality_−ε1/ε2_at_633_nm": 0.81, "colour_CIELAB": {"L*": 83, "a*": 5, "b*": 3, "C*": 6}, "sunlight_absorbed_by_an_opaque_piece_percent": 27, "daylight_through_a_10_nm_film_percent": 28, "width_of_hyperbolic_range_eV": 0.0, "absorption_of_a_small_sphere_in_water_um2_per_um3": {"400 to 700 nm": 17, "700 to 1350 nm": 2.9}, "mean_interband_ε2_from_800_to_2500_nm": 52}, "structure": {"cell": {"a": 5.669, "b": 15.967, "c": 7.103}, "sites": [["Mg", "8f", 0, 0.0886, 0.3924], ["Au", "8e", 0.25, 0.4302, 0.25], ["Au", "8f", 0, 0.1694, 0.0359], ["Al", "4a", 0, 0, 0], ["Al", "8e", 0.25, 0.2616, 0.25]], "relaxed_in": "r²SCAN", "starting_structure": "a calculated one from the Alexandria database"}, "ground_state": {"method": "r²SCAN", "program": "dft", "energy_above_hull_meV_per_atom": 64, "magnetic_order": "none"}, "notes_on_the_results": {"notes": ["The free electrons' plasma energy is 5.39 eV (5.2 along a, 6.1 along b and 4.8 along c). The plasmon is given for light polarised along b, where the crystal conducts best. With the transitions between bands, the lowest plasmon lies at 12.61 eV, where that polarisation's ε₁ rises through zero and ε₂, with the free electrons' part, is 1.5.", "For light polarised along b, the ε₂ of the transitions between bands is already over 1 at 0.3 eV, the lowest energy that is looked at, so no onset is given. A clear window, in which it stays under 1 just above the plasmon, is looked for only where the plasmon lies under 5 eV.", "At 633 nm, by axis, ε is −12 + 14i along a, −13 + 8.5i along b and −9.4 + 20i along c. Depending on the polarisation, it reflects 68% along a, 77% along b and 64% along c, a contrast of 13 points.", "The absorption of a small sphere of it in water has no strong, clear peak between 0.5 and 5 eV, but rises to 136 μm² per μm³ by 5 eV. The sphere's plasmon needs ε₁ near −3.5 and a small ε₂."]}, "run_times": {"this_property": ["r²SCAN single point with independent-particle optics (18 atoms, 200 k-points, 100-point k-mesh for the optics, 201 bands, k·p interpolation between the k-points): 49 s on 16 vCPUs (AMD EPYC)."]}}